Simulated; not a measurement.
{"formula": "ScHfSn", "space_group": "P4/nmm", "property": "relaxed structure and formation energy", "method": {"name": "r²SCAN", "program": "dft", "known_error": "On alloys and other crystals with few anions or none in our tests, it missed measured formation enthalpies by 0.05 eV per atom and volumes by 1.5% on average. Its competing phases and elements may have used any of our builds. Put on one zero, their energies agreed within 0.13 meV per atom in nine of ten, but about one magnetic run in fifty ended in another state."}, "notes": ["A learned potential took the relaxation's first steps, and DFT finished it. No distortion of lower symmetry was looked for, except any that an order of spins or orbitals brings, so the crystal may be unstable against one.", "The values with spin–orbit coupling rest on a further run, with no atom moved. All the others leave it out.", "The hull is built from a list of measured and predicted phases of these elements, in the same method. Most of those were relaxed by a learned potential and then loosely by DFT, which in a few left the potential's cell as it was.", "In our tests the cohesive energies of 22 transition metals missed by 0.4 eV per atom on average, and a compound carries its elements' errors in proportion.", "The states at the Fermi level are averaged over about 0.1 eV.", "The formation energy is relative to hcp Sc (ferromagnetic in r²SCAN, unlike the real metal; the moments lower that metal by about 40 meV per Sc atom), hcp Hf and grey Sn.", "Our list of phases has no other structure of this formula, so none was compared.", "r²SCAN puts grey tin, the reference for Sn, about 0.1 eV per atom too far below white tin, the metal (against the real difference in Mehl et al., arXiv:2010.07168). So a metal's formation energy can be about 0.1 eV too high for each Sn atom, as our fit to measured intermetallics also finds, with a wide scatter. That changes its energy above the hull only where elemental Sn is a competing phase."], "values": {"formation_energy_eV_per_atom": -0.557, "energy_above_hull_meV_per_atom": 6, "cohesive_energy_eV_per_atom": 5.11, "band_gap_eV": 0.0, "states_at_fermi_level_per_eV_per_atom": 0.52, "unenhanced_sommerfeld_coefficient_mJ_per_K2_per_mol_of_atoms": 1.22, "density_g_per_cm3": 8.12, "volume_Å3_per_atom": 23.33, "magnetic_order": "none", "formation_energy_with_spin_orbit_eV_per_atom": -0.558, "band_gap_with_spin_orbit_eV": 0.0, "states_at_fermi_level_with_spin_orbit_per_eV_per_atom": 0.51, "dimensions_of_bonding": 3, "is_polar": false, "nearest_neighbours_Å": {"Hf–Hf": 2.99, "Sc–Sn": 3.02}, "neighbours": {"Sc": "5 Sn at 3.02 Å and 4 Hf at 3.35 Å", "Hf": "4 Hf at 2.99 Å, 4 Sn at 3.05 Å and 4 Sc at 3.35 Å [cuboctahedron]", "Sn": "5 Sc at 3.02 Å and 4 Hf at 3.05 Å"}, "shortest_distances_of_other_pairs_Å": {"Sc–Sc": 3.98}, "lowest_mixture_of_other_formulas": [{"formula": "Sc5Sn3", "space_group": "P6_3/mcm", "share_of_atoms": 0.4, "formation_energy_eV_per_atom": -0.753, "structure_is_from": "the Materials Project"}, {"formula": "ScHf2Sn", "space_group": "Cmcm", "share_of_atoms": 0.333, "formation_energy_eV_per_atom": -0.439, "structure_is_from": "Alexandria"}, {"formula": "Hf5Sn3", "space_group": "P6_3/mcm", "share_of_atoms": 0.267, "formation_energy_eV_per_atom": -0.433, "structure_is_from": "the Materials Project"}], "energy_above_that_mixture_meV_per_atom": 6}, "structure": {"origin_choice": 2, "cell": {"a": 4.234, "c": 7.81}, "sites": [["Sc", "2c", 0.25, 0.25, 0.3321], ["Hf", "2a", 0.75, 0.25, 0], ["Sn", "2c", 0.25, 0.25, 0.7183]], "relaxed_in": "r²SCAN", "before_relaxation": {"source": "a calculated one from the Alexandria database", "space_group": "P4/nmm", "origin_choice": 2, "cell": {"a": 4.239, "c": 7.827}, "sites": [["Sc", "2c", 0.25, 0.25, 0.332], ["Hf", "2a", 0.75, 0.25, 0], ["Sn", "2c", 0.25, 0.25, 0.7165]]}}, "notes_on_the_results": {"notes": ["The relaxed crystal is itself among the listed phases, one from Alexandria.", "No lower state came from starting with parallel or opposed spins. The first, coarse run had moments, which died in the relaxation."]}, "run_times": {"relaxation_and_ground_state": ["The learned potential PET-MAD, first guess at the structure, which DFT may not use (6 atoms): 21 s on 4 vCPUs (Intel Xeon).", "r²SCAN single point, 13 runs: from 5 s (6 atoms, 64 k-points, spin-polarised) to 74 s (12 atoms, 144 k-points, spin-polarised, light settings) on 4 vCPUs, summing to 4.8 min.", "r²SCAN relaxation, 2 runs (6 atoms, 294 k-points, spin-polarised, 5 steps): 34 to 66 s each on 4 vCPUs (Intel Xeon).", "r²SCAN single point with band energies (6 atoms, 300 k-points, bands at 160 k-points): 27 s on 4 vCPUs (Intel Xeon Platinum 8259CL).", "r²SCAN single point with density of states (6 atoms, 128 k-points, 1,024-point k-mesh for the density of states): 10 s on 4 vCPUs (Intel Xeon 6975P-C).", "r²SCAN+SOC single point with density of states (6 atoms, 128 k-points, 1,024-point k-mesh for the density of states): 47 s on 4 vCPUs (Intel Xeon Platinum 8488C).", "Together these used 33 vCPU-minutes."]}}